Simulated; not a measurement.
{"formula": "Eu2Re6S11", "space_group": "R-3c", "property": "a calculation that gave no result", "of": {"calculation": "magnetocrystalline anisotropy", "settings": {"functional": "r2SCAN", "self-consistent": true}}, "method": {"name": "magnetocrystalline anisotropy, for the crystal as relaxed in r²SCAN", "program": "dft"}, "notes": ["The remaining notes are on the crystal's structure and ground state.", "r²SCAN can make the volume of a compound of divalent Eu 5% too small.", "r²SCAN puts europium's filled 4f states too high, so the real gap may be much wider than r²SCAN's.", "With spin–orbit coupling a gap in r²SCAN is usually too narrow, so it needn't be nearer the real one than the gap without.", "r²SCAN can choose the wrong magnetic order, or give one to a crystal that really has none."], "caution": "The crystal's structure or ground state is in some doubt; see the notes after the results.", "structure": {"cell": {"a": 9.068, "c": 31.553}, "sites": [["Eu", "12c", 0, 0, 0.1899], ["Re", "36f", 0.0288, 0.178, 0.4658], ["S", "12c", 0, 0, 0.0927], ["S", "18e", 0.7485, 0, 0.25], ["S", "36f", 0.0024, 0.3891, 0.1968]], "relaxed_in": "r²SCAN", "starting_structure": "a measured one from the Crystallography Open Database"}, "ground_state": {"method": "r²SCAN", "program": "dft", "energy_above_hull_meV_per_atom": 0, "magnetic_order": "ferromagnetic", "kind_of_order_is_decided_in_this_method": false}, "notes_on_the_results": {"notes": ["The anisotropy is not settled, since the spins' response to spin–orbit coupling comes out unstable. An unstable response may be the method's fault, or the calculated collinear order may be no minimum.", "The remaining notes are on the crystal's structure and ground state.", "The magnetic order is undecided, since the lowest states are too close to rank with confidence.", "The ground state's band edges weren't searched for again with spin–orbit coupling, so its gap with that may be too wide."]}, "run_times": {"this_calculation": ["r²SCAN single point with force-theorem magnetic anisotropy, stopped by an error, 3 runs (38 atoms, 25 k-points, spin-polarised): 76 s to 3.2 min each on 16 vCPUs (AMD EPYC), summing to 6.2 min."]}}